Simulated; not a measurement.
{"formula": "ZnGa2O4", "space_group": "Fd-3m", "property": "core-level shift in X-ray photoemission", "of": {"line": "O 1s", "reference": "IrO₂, in space group 136"}, "method": {"name": "r²SCAN without spin–orbit coupling, with a core electron taken out of one atom in a supercell of 56 atoms, and the valence electrons relaxed (ΔSCF). Our own script subtracts the reference crystal's result", "program": "VASP 6.6.1, with our DFT code and pydefect 0.10.1 for a charged supercell's images", "known_error": "In our tests on 16 lines of oxides with a gap, 11 shifts were 0.4 to 1.5 eV above the measured ones, by 1.1 on average, and the others, which were Ti's and those of the narrow-gap Bi₂O₂Se, were up to 0.8 below them."}, "notes": ["The hole leaves the supercell charged. The screening part includes a correction of +0.64 eV for its periodic images, with the electrons' permittivity of 3.8 that our DFT code gives in r²SCAN.", "Counted from the valence band's top, as the known error's measurements of such crystals are too, a shift tells as much of that top as of the atom's charge. Counted from the Fermi level, as most spectra are, the line would lie higher by up to that top's real distance from the conduction band. The top is r²SCAN's, whose error differs between kinds of state, so a small shift between two crystals with unlike tops may be the functional's.", "A positive shift is a higher binding energy than the reference's. The initial-state part is from the level's depth in the ground state, and the screening part is positive where the hole is screened less well than in the reference. Satellites, vibrations and surfaces are left out.", "The level's depth is from the crystal's own cell, and the screening part from two runs of the supercell with the same settings, with the hole and without. There the hole's atom is a species of its own, and the others may have softer PAW files.", "The reference was calculated at its measured structure.", "The remaining notes are on the crystal's structure and ground state.", "The gap in r²SCAN is typically 20 to 30% too narrow, by our tests."], "caution": "The crystal's structure or ground state is in some doubt; see the notes after the results.", "structure": {"origin_choice": 2, "cell": {"a": 8.328}, "sites": [["Zn", "8a", 0.125, 0.125, 0.125], ["Ga", "16d", 0.5, 0.5, 0.5], ["O", "32e", 0.2616, 0.2616, 0.2616]], "relaxed_in": "r²SCAN", "starting_structure": "a calculated one from the Materials Project"}, "values": {"binding_energy_from_the_valence_band_top_eV": 528.39, "binding_energy_shift_eV": -1.61, "initial_state_part_eV": -3.33, "screening_part_eV": 1.73, "counted_from": "the valence band's top", "reference_counted_from": "the Fermi level"}, "ground_state": {"method": "r²SCAN", "program": "our DFT code", "energy_above_hull_meV_per_atom": 0, "magnetic_order": "none"}, "notes_on_the_results": {"notes": ["The remaining notes are on the crystal's structure and ground state.", "Learned potentials relaxed some other structures of this formula and put them higher, and DFT didn't calculate them, so one may still be lower."]}, "run_times": {"this_property": ["Our DFT code, r²SCAN DFPT permittivity and Born charges with their ground state (14 atoms, 4×4×4 k-mesh, 4×4×4 k-mesh for the density and further k-points of its own for the field's response): 11 s on 4 vCPUs (AMD EPYC).", "pydefect, image-charge correction: 2 s on 4 vCPUs (AMD EPYC).", "Its runs, timed or not, include those on its reference."]}}